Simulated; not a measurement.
{"material": "amorphous Al₀.₉Y₀.₁O₁.₅ on monolayer MoS₂", "family": "amorphous insulators on monolayer channels", "design": {"channel": "MoS2", "host": "Al", "guest": "Y", "share": 0.1, "nitrogen": 0}, "what": "one periodic stack of amorphous Al₀.₉Y₀.₁O₁.₅ and monolayer MoS₂, with two interfaces", "formula": "Al47Mo12Y5H8O82S24", "method": "A stack is periodic, with one perfect trigonal prismatic sheet of 12 formula units between the two faces of a film of the insulator. The film was melted and quenched alone by the learned potential PET-MAD, with every mass set to 25 u, and four hydrogens on each face, which extra anions balance (two H₂O in an oxide). Restraints kept it within 21 Å, the anions apart, and each hydrogen on an anion near its face. That potential, with D3's dispersion, laid the sheet on the film and set the stack's height. Then r²SCAN+rVV10 relaxed its atoms for up to about eight steps at Γ, and r²SCAN at one other k-point lined up the sheet and the film's middle by the potentials at their atoms. The insulator's edges are medians over 6 cells of the glass alone, which PET-MAD quenched and r²SCAN relaxed. They are from PBE0 with 1/ε∞ of exact exchange, in one snapshot of PET-MAD's zero-point and 300 K vibrations. The sheet is cut from the 2H crystal, as r²SCAN+rVV10 relaxes that. Its edges are the free sheet's in HSE06, each moved as spin–orbit coupling moves r²SCAN's. The code is our DFT code, but for the crystal, the spin–orbit shifts and the glass's ε∞, which are VASP's.", "check_against_measurements": {"summary": "This method failed its check, against 20 barriers for holes by photoemission on MoS₂ and WS₂ of one or more layers. A change of insulator was 1.31 eV off (root mean square), where 0.5 was allowed and predicting no change gives 1.28. The values were 1.0 eV off, and the worst, one each of TiO₂ and ZnO, 2.5 eV. Three changes of channel on silica were 0.95 eV off, against 0.57. Six conduction edges by internal photoemission were from 0.4 eV too low to 1.4 eV too high. These figures are from before hydrogen was tethered to the anions in the melt. The channel's gap, which the barrier for electrons subtracts, is unchecked, as are the density, the permittivity and the bonds.", "properties": {}}, "caveats": ["The barriers rest on the dipoles of the film's faces, which the potential and the assumed amount of hydrogen set, and the standard errors leave that out. The potential feels no long-range field, and nothing keeps a film unpolarised. So a stack's barriers are for the film's middle, between faces whose own can differ by 2 eV. An insulator that is grown on a sheet may meet it quite differently, and its screening of the sheet's gap isn't included.", "A stack has a gap if r²SCAN gives it over 0.3 eV at its one k-point. The others are averaged in, and the mean is unsound if they are the majority.", "By our own rule, a cell is partly crystallised if its cations' strongest Bragg peak is over half a perfect crystal's. Glassy ones have 0.15 to 0.4 of it, and some lie between.", "The hybrid's gaps of these glasses can miss those of real films by about 2 eV either way. Silica's is 9.9 eV against a measured 8.9 (Afanas'ev and Stesmans, 2000).", "The quick quench leaves defects in some films, such as molecules of water, or silicon with under four anions."], "against_photoemission": "This very pair wasn't compared. In the check's Al₂O₃ on monolayer MoS₂, the insulator's conduction edge over the channel's valence edge is 0.31 eV above one group's measured value, and the barrier for holes is 0.61 eV below one group's measured value. In the check's Al₂O₃ on multilayer MoS₂, the barrier for holes is within 0.1 eV of the median of 2 series of measurements (whose values span 0.0 eV). This design may miss by another amount.", "this_stack": {"electron_barrier_ev": 1.816, "hole_barrier_ev": 3.143, "r2scan_gap_at_one_k_point_ev": 2.119}, "mean_of_all_stacks": {"electron_barrier_ev": 2.237, "hole_barrier_ev": 2.722, "percent_with_a_gap": 100.0}, "partly_crystallised": false, "strongest_bragg_peak_of_the_cations": 0.258, "closest_pair_across_without_hydrogen": {"atoms": "S–O", "angstrom": 3.01}, "hydrogens_on_no_anion": 0, "oxygens_with_two_or_more_hydrogens": 0, "quench_ps": 14.7, "structure_from_learned_potential": {"lattice_angstrom": [[11.0, 0.0, 0.0], [-5.5, 9.526, 0.0], [0.0, 0.0, 27.179]], "sites_fractional": [["Mo", 0.1736, 0.6502, 0.0551], ["S", 0.8402, 0.3173, 0.9996], ["S", 0.8407, 0.3173, 0.1134], ["Mo", 0.3402, 0.9838, 0.0553], ["S", 0.0067, 0.651, 0.9986], ["S", 0.0095, 0.6529, 0.1131], ["Mo", 0.174, 0.1508, 0.0554], ["S", 0.8414, 0.8176, 0.9984], ["S", 0.841, 0.8181, 0.1128], ["Mo", 0.3399, 0.4832, 0.0549], ["S", 0.0075, 0.1511, 0.9983], ["S", 0.0078, 0.1506, 0.1127], ["Mo", 0.5068, 0.8166, 0.0547], ["S", 0.1729, 0.4833, 0.998], ["S", 0.175, 0.4851, 0.1125], ["Mo", 0.5068, 0.3178, 0.0557], ["S", 0.1733, 0.984, 0.9981], ["S", 0.1746, 0.985, 0.1128], ["Mo", 0.6746, 0.6512, 0.0556], ["S", 0.3407, 0.3172, 0.998], ["S", 0.3398, 0.318, 0.1125], ["Mo", 0.8414, 0.9841, 0.0553], ["S", 0.5075, 0.6498, 0.9978], ["S", 0.5062, 0.6497, 0.1121], ["Mo", 0.6737, 0.1511, 0.0559], ["S", 0.3397, 0.8168, 0.9977], ["S", 0.3403, 0.8163, 0.1118], ["Mo", 0.842, 0.4849, 0.0565], ["S", 0.508, 0.1517, 0.9985], ["S", 0.5065, 0.1514, 0.1126], ["Mo", 0.0076, 0.818, 0.0557], ["S", 0.6762, 0.484, 0.9994], ["S", 0.6736, 0.4847, 0.1133], ["Mo", 0.0076, 0.3172, 0.0558], ["S", 0.6747, 0.9853, 0.9983], ["S", 0.6741, 0.9841, 0.1119], ["O", 0.3323, 0.3037, 0.3258], ["Al", 0.7059, 0.275, 0.5657], ["O", 0.5315, 0.4776, 0.4845], ["O", 0.3192, 0.5793, 0.4783], ["Al", 0.6273, 0.2107, 0.6741], ["Al", 0.4957, 0.6993, 0.6031], ["Al", 0.6415, 0.1989, 0.3117], ["O", 0.9914, 0.8012, 0.7829], ["O", 0.635, 0.362, 0.312], ["Al", 0.1547, 0.443, 0.4506], ["O", 0.1319, 0.9682, 0.6029], ["Al", 0.9596, 0.8258, 0.59], ["Al", 0.0332, 0.1319, 0.5008], ["O", 0.4542, 0.6177, 0.7752], ["O", 0.73, 0.1224, 0.6892], ["O", 0.7652, 0.7349, 0.3391], ["O", 0.9044, 0.6976, 0.8793], ["Al", 0.483, 0.3601, 0.283], ["O", 0.575, 0.8634, 0.8482], ["Al", 0.7834, 0.4312, 0.7545], ["Al", 0.4458, 0.2631, 0.7561], ["O", 0.5733, 0.5429, 0.2896], ["O", 0.0921, 0.5976, 0.6397], ["O", 0.6492, 0.8476, 0.7468], ["O", 0.3176, 0.9923, 0.4802], ["O", 0.3531, 0.9597, 0.2016], ["Al", 0.5178, 0.4348, 0.5489], ["O", 0.092, 0.5468, 0.4268], ["O", 0.612, 0.309, 0.7287], ["O", 0.3508, 0.0792, 0.7593], ["O", 0.4425, 0.5204, 0.5819], ["O", 0.0395, 0.294, 0.4871], ["Y", 0.7698, 0.9447, 0.683], ["O", 0.885, 0.5745, 0.3624], ["O", 0.1747, 0.7923, 0.3223], ["O", 0.792, 0.8708, 0.2572], ["Al", 0.4076, 0.1134, 0.234], ["O", 0.7056, 0.6968, 0.8215], ["Al", 0.5068, 0.0947, 0.476], ["O", 0.0816, 0.1829, 0.5631], ["O", 0.8913, 0.351, 0.7607], ["Al", 0.4842, 0.7084, 0.716], ["O", 0.5715, 0.4893, 0.8969], ["O", 0.9216, 0.4313, 0.893], ["O", 0.6225, 0.8542, 0.3657], ["O", 0.8178, 0.2508, 0.3205], ["Al", 0.6641, 0.4226, 0.4749], ["Al", 0.4229, 0.5171, 0.4506], ["O", 0.3874, 0.803, 0.7093], ["O", 0.5521, 0.8357, 0.2143], ["Y", 0.2737, 0.7626, 0.4662], ["Al", 0.9179, 0.5889, 0.5362], ["O", 0.7565, 0.4724, 0.8152], ["O", 0.4102, 0.8237, 0.288], ["Al", 0.1738, 0.603, 0.5831], ["Al", 0.5998, 0.7675, 0.8043], ["Al", 0.4674, 0.9269, 0.2345], ["O", 0.8476, 0.5384, 0.4701], ["Al", 0.0727, 0.4708, 0.7812], ["Al", 0.7381, 0.5607, 0.3176], ["O", 0.5679, 0.1094, 0.2549], ["O", 0.2553, 0.0381, 0.3816], ["Al", 0.914, 0.5553, 0.8573], ["Al", 0.8914, 0.7969, 0.8332], ["O", 0.0906, 0.5473, 0.3042], ["O", 0.4346, 0.2791, 0.2274], ["Al", 0.222, 0.3521, 0.6905], ["O", 0.1133, 0.6591, 0.5329], ["Al", 0.8897, 0.2827, 0.701], ["O", 0.8903, 0.4093, 0.553], ["O", 0.9249, 0.7677, 0.5282], ["O", 0.8249, 0.3712, 0.6648], ["Al", 0.0696, 0.0821, 0.6254], ["O", 0.813, 0.1591, 0.5702], ["Al", 0.9798, 0.3082, 0.5522], ["Al", 0.3511, 0.946, 0.7162], ["Y", 0.1132, 0.0057, 0.7518], ["O", 0.1672, 0.8502, 0.7163], ["Al", 0.2729, 0.6927, 0.3254], ["O", 0.3455, 0.5808, 0.3241], ["Al", 0.9688, 0.6064, 0.4212], ["O", 0.1768, 0.4022, 0.7979], ["O", 0.1331, 0.5928, 0.732], ["O", 0.0437, 0.0056, 0.3144], ["O", 0.5843, 0.7398, 0.6605], ["Al", 0.6761, 0.7421, 0.3913], ["Al", 0.3594, 0.4565, 0.3578], ["O", 0.8975, 0.6469, 0.6066], ["Al", 0.6295, 0.5131, 0.8374], ["O", 0.771, 0.7606, 0.4416], ["Al", 0.2185, 0.1118, 0.3283], ["O", 0.675, 0.4277, 0.5417], ["O", 0.5899, 0.2603, 0.4491], ["O", 0.307, 0.3021, 0.7365], ["O", 0.4445, 0.0629, 0.6687], ["O", 0.8887, 0.5882, 0.7186], ["O", 0.6078, 0.8359, 0.5654], ["Al", 0.7704, 0.9789, 0.5609], ["Al", 0.9046, 0.8475, 0.2972], ["O", 0.8972, 0.6821, 0.2783], ["O", 0.337, 0.7023, 0.6115], ["O", 0.0699, 0.0206, 0.4647], ["O", 0.5246, 0.9541, 0.4526], ["Y", 0.3845, 0.0989, 0.5914], ["O", 0.0461, 0.2952, 0.6912], ["O", 0.5998, 0.2631, 0.6163], ["O", 0.2281, 0.2554, 0.6392], ["Al", 0.0108, 0.6506, 0.314], ["Al", 0.2421, 0.6477, 0.6791], ["Al", 0.2599, 0.3464, 0.582], ["O", 0.4749, 0.39, 0.8041], ["Al", 0.0527, 0.6965, 0.7534], ["O", 0.1527, 0.4324, 0.5748], ["Al", 0.1847, 0.9697, 0.4392], ["Al", 0.5295, 0.9296, 0.3899], ["O", 0.5171, 0.5719, 0.3944], ["O", 0.3255, 0.067, 0.2933], ["O", 0.363, 0.272, 0.5557], ["O", 0.0035, 0.0228, 0.6881], ["Al", 0.8973, 0.8607, 0.4815], ["O", 0.5235, 0.061, 0.3537], ["O", 0.8598, 0.9898, 0.5062], ["O", 0.5532, 0.1277, 0.5383], ["O", 0.8796, 0.9386, 0.6046], ["Al", 0.9202, 0.5544, 0.6565], ["O", 0.0419, 0.5973, 0.8114], ["O", 0.3227, 0.5387, 0.6889], ["O", 0.9633, 0.9831, 0.824], ["O", 0.2622, 0.3943, 0.4146], ["Al", 0.3432, 0.4366, 0.7849], ["O", 0.0879, 0.7849, 0.4357], ["O", 0.3441, 0.8058, 0.3825], ["Y", 0.567, 0.7421, 0.2884], ["Al", 0.3303, 0.9538, 0.3414], ["H", 0.8224, 0.9329, 0.2294], ["H", 0.6009, 0.8545, 0.1833], ["H", 0.039, 0.4463, 0.3082], ["H", 0.8423, 0.1783, 0.3203], ["H", 0.5578, 0.8351, 0.882], ["H", 0.6346, 0.5605, 0.9192], ["H", 0.8425, 0.3631, 0.9112], ["H", 0.9398, 0.0443, 0.8416]]}, "structure_after_r2scan": {"lattice_angstrom": [[11.0, 0.0, 0.0], [-5.5, 9.526, 0.0], [0.0, 0.0, 27.179]], "sites_fractional": [["Mo", 0.1988, 0.6358, 0.0527], ["S", 0.865, 0.3019, 0.9965], ["S", 0.8661, 0.3027, 0.111], ["Mo", 0.3655, 0.9696, 0.0527], ["S", 0.0319, 0.6355, 0.9954], ["S", 0.0335, 0.6372, 0.1105], ["Mo", 0.1993, 0.1362, 0.0523], ["S", 0.8656, 0.8028, 0.9952], ["S", 0.8663, 0.8028, 0.1104], ["Mo", 0.3654, 0.469, 0.0526], ["S", 0.0321, 0.1361, 0.9952], ["S", 0.0333, 0.1357, 0.1103], ["Mo", 0.5318, 0.8023, 0.0528], ["S", 0.1982, 0.4687, 0.9953], ["S", 0.1993, 0.4695, 0.1103], ["Mo", 0.5324, 0.3031, 0.0529], ["S", 0.199, 0.9691, 0.9949], ["S", 0.1988, 0.9698, 0.1098], ["Mo", 0.6994, 0.6363, 0.053], ["S", 0.3663, 0.303, 0.995], ["S", 0.3651, 0.3025, 0.11], ["Mo", 0.8663, 0.9692, 0.0528], ["S", 0.5323, 0.6365, 0.9955], ["S", 0.5319, 0.6354, 0.1103], ["Mo", 0.6986, 0.1364, 0.0535], ["S", 0.3655, 0.8026, 0.9952], ["S", 0.365, 0.8027, 0.1099], ["Mo", 0.8666, 0.4697, 0.0535], ["S", 0.5329, 0.1367, 0.9955], ["S", 0.5312, 0.1363, 0.1104], ["Mo", 0.0324, 0.8028, 0.0526], ["S", 0.7011, 0.4693, 0.9962], ["S", 0.6989, 0.4696, 0.1107], ["Mo", 0.0324, 0.3024, 0.0531], ["S", 0.699, 0.9699, 0.9957], ["S", 0.6998, 0.9691, 0.1101], ["O", 0.327, 0.3086, 0.3265], ["Al", 0.6996, 0.2803, 0.5666], ["O", 0.524, 0.4822, 0.4853], ["O", 0.3126, 0.5848, 0.4786], ["Al", 0.6189, 0.213, 0.6743], ["Al", 0.4895, 0.7039, 0.6047], ["Al", 0.6348, 0.2023, 0.3127], ["O", 0.9816, 0.8013, 0.7836], ["O", 0.6299, 0.3661, 0.3127], ["Al", 0.148, 0.4476, 0.451], ["O", 0.1253, 0.9734, 0.6039], ["Al", 0.9534, 0.8309, 0.5908], ["Al", 0.0264, 0.1365, 0.5021], ["O", 0.4485, 0.6217, 0.7765], ["O", 0.7222, 0.1252, 0.6893], ["O", 0.7589, 0.739, 0.3396], ["O", 0.8994, 0.6972, 0.8803], ["Al", 0.4778, 0.3642, 0.2836], ["O", 0.5676, 0.864, 0.8501], ["Al", 0.7758, 0.433, 0.7548], ["Al", 0.4385, 0.2665, 0.7566], ["O", 0.5679, 0.5467, 0.2902], ["O", 0.0851, 0.6009, 0.6404], ["O", 0.6431, 0.8523, 0.7486], ["O", 0.3109, 0.9968, 0.4812], ["O", 0.3479, 0.9645, 0.2019], ["Al", 0.5108, 0.4397, 0.5499], ["O", 0.0851, 0.5518, 0.4278], ["O", 0.6044, 0.3118, 0.729], ["O", 0.3434, 0.083, 0.7598], ["O", 0.4362, 0.5252, 0.5833], ["O", 0.0336, 0.299, 0.488], ["Y", 0.7631, 0.9474, 0.6845], ["O", 0.8801, 0.5802, 0.3629], ["O", 0.1698, 0.7975, 0.3222], ["O", 0.7863, 0.8759, 0.2581], ["Al", 0.4022, 0.1172, 0.2348], ["O", 0.6989, 0.6982, 0.8233], ["Al", 0.5005, 0.0999, 0.4765], ["O", 0.0742, 0.1874, 0.5644], ["O", 0.8841, 0.3534, 0.7601], ["Al", 0.4776, 0.713, 0.7175], ["O", 0.5685, 0.4842, 0.8979], ["O", 0.9128, 0.4268, 0.8916], ["O", 0.6159, 0.8589, 0.3655], ["O", 0.8101, 0.2516, 0.3225], ["Al", 0.6577, 0.4284, 0.4758], ["Al", 0.4165, 0.5228, 0.4512], ["O", 0.3796, 0.8064, 0.7105], ["O", 0.5512, 0.8442, 0.2139], ["Y", 0.2672, 0.7676, 0.4662], ["Al", 0.9129, 0.595, 0.5369], ["O", 0.7492, 0.4738, 0.8154], ["O", 0.4044, 0.8259, 0.2871], ["Al", 0.168, 0.6082, 0.584], ["Al", 0.5943, 0.7702, 0.806], ["Al", 0.4626, 0.9314, 0.234], ["O", 0.8416, 0.5444, 0.471], ["Al", 0.065, 0.4731, 0.7815], ["Al", 0.7324, 0.5651, 0.318], ["O", 0.5619, 0.113, 0.2559], ["O", 0.2485, 0.0425, 0.3824], ["Al", 0.9056, 0.554, 0.8577], ["Al", 0.8852, 0.7978, 0.835], ["O", 0.0858, 0.553, 0.3042], ["O", 0.4303, 0.2832, 0.2281], ["Al", 0.2149, 0.3555, 0.6912], ["O", 0.1088, 0.6664, 0.534], ["Al", 0.8824, 0.2858, 0.7003], ["O", 0.8842, 0.415, 0.5534], ["O", 0.9184, 0.7732, 0.529], ["O", 0.8173, 0.3739, 0.6642], ["Al", 0.0635, 0.087, 0.6271], ["O", 0.8066, 0.165, 0.5713], ["Al", 0.9734, 0.3135, 0.5533], ["Al", 0.3432, 0.9495, 0.7169], ["Y", 0.1056, 0.0069, 0.7537], ["O", 0.1593, 0.8528, 0.7177], ["Al", 0.2676, 0.6973, 0.3249], ["O", 0.3397, 0.5851, 0.3243], ["Al", 0.9621, 0.6113, 0.422], ["O", 0.1703, 0.4057, 0.7981], ["O", 0.1255, 0.5955, 0.7326], ["O", 0.0379, 0.0096, 0.315], ["O", 0.5775, 0.7429, 0.6622], ["Al", 0.67, 0.7478, 0.3914], ["Al", 0.3539, 0.4616, 0.3582], ["O", 0.8913, 0.6516, 0.6071], ["Al", 0.6226, 0.5139, 0.838], ["O", 0.7645, 0.7671, 0.442], ["Al", 0.2125, 0.1168, 0.329], ["O", 0.6678, 0.4325, 0.5425], ["O", 0.5839, 0.266, 0.4499], ["O", 0.3007, 0.3062, 0.7368], ["O", 0.4361, 0.0656, 0.6691], ["O", 0.8802, 0.5898, 0.7189], ["O", 0.6016, 0.8415, 0.5674], ["Al", 0.7638, 0.9847, 0.5624], ["Al", 0.8986, 0.8514, 0.2977], ["O", 0.8901, 0.6854, 0.2788], ["O", 0.3306, 0.706, 0.6129], ["O", 0.0629, 0.0255, 0.4656], ["O", 0.5166, 0.9583, 0.4528], ["Y", 0.3774, 0.1028, 0.5916], ["O", 0.0384, 0.2972, 0.6899], ["O", 0.5912, 0.2669, 0.6168], ["O", 0.223, 0.2599, 0.64], ["Al", 0.0057, 0.6559, 0.314], ["Al", 0.235, 0.6506, 0.68], ["Al", 0.2529, 0.3507, 0.5828], ["O", 0.4674, 0.3929, 0.8047], ["Al", 0.0445, 0.6983, 0.7541], ["O", 0.1466, 0.4375, 0.5755], ["Al", 0.178, 0.9748, 0.4403], ["Al", 0.5228, 0.9334, 0.3902], ["O", 0.511, 0.5777, 0.3949], ["O", 0.3195, 0.072, 0.2942], ["O", 0.3557, 0.2771, 0.5559], ["O", 0.9977, 0.026, 0.6897], ["Al", 0.8901, 0.866, 0.4823], ["O", 0.5157, 0.0642, 0.3541], ["O", 0.8531, 0.9946, 0.5076], ["O", 0.5478, 0.1328, 0.5387], ["O", 0.8735, 0.9435, 0.6056], ["Al", 0.9126, 0.5575, 0.6568], ["O", 0.0334, 0.5984, 0.8117], ["O", 0.3154, 0.542, 0.6904], ["O", 0.96, 0.9844, 0.8266], ["O", 0.2562, 0.3998, 0.4149], ["Al", 0.3369, 0.4406, 0.7852], ["O", 0.0815, 0.79, 0.4361], ["O", 0.3378, 0.8095, 0.3824], ["Y", 0.5603, 0.7453, 0.2877], ["Al", 0.3232, 0.9583, 0.3423], ["H", 0.8171, 0.9413, 0.2313], ["H", 0.6052, 0.8659, 0.184], ["H", 0.0363, 0.4521, 0.3073], ["H", 0.8351, 0.1797, 0.3205], ["H", 0.5446, 0.8368, 0.8837], ["H", 0.6336, 0.5534, 0.9204], ["H", 0.8346, 0.3522, 0.9083], ["H", 0.9433, 0.0487, 0.8453]]}, "definitions": "The barrier for holes is the channel's valence edge less the insulator's, and that for electrons is the insulator's conduction edge less the channel's. By our own rule, the glass's valence edge passes over one filled level for every 20 anions, which in oxides usually puts it 0.2 to 0.7 eV under the highest, and with nitrogen can put it further. Its conduction edge passes over up to as many empty levels that are spread over fewer than ten atoms.", "run_times": ["r²SCAN and HSE06 on the channel in our DFT code, 2 runs (3 to 12 atoms): 8 to 30 s each on 16 vCPUs (AMD EPYC, Intel Xeon).", "melt, quench and vibrations of the glass with PET-MAD, 6 runs (120 atoms): 1,290 to 1,602 s each on 4 vCPUs (Intel Xeon).", "r²SCAN relaxation of the glass in our DFT code, 6 runs (120 atoms): 128 to 296 s each on 16 vCPUs (AMD EPYC, Intel Xeon).", "levels of the glass in our DFT code, once with HSE06 and twice with dielectric-dependent PBE0, 6 runs (120 atoms): 147 to 430 s each on 16 vCPUs (AMD EPYC, Intel Xeon).", "melt and quench of the film with PET-MAD, 16 runs (142 atoms): 984 to 2,576 s each on 4 vCPUs (AMD EPYC, Intel Xeon).", "relaxation of the sheet on the film with PET-MAD and D3, 16 runs (178 atoms): 460 to 798 s each on 4 vCPUs (AMD EPYC, Intel Xeon).", "r²SCAN+rVV10 relaxation of the stack in our DFT code, 16 runs (178 atoms): 43 to 178 s each on 16 vCPUs (AMD EPYC, Intel Xeon)."]}